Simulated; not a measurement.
{"formula": "CaPt7Sb2P2", "space_group": "I4/mmm", "property": "relaxed structure and formation energy", "method": {"name": "r²SCAN", "program": "our DFT code", "known_error": "On compounds other than oxides and halides in our tests, it missed measured formation enthalpies by 0.06 eV per atom and volumes by 1.6% on average. Its competing phases and elements may have used any of our builds. Put on one zero, their energies agreed within 0.13 meV per atom in nine of ten, but about one magnetic run in fifty ended in another state."}, "notes": ["A learned potential took the relaxation's first steps, and DFT finished it. No distortion of lower symmetry was looked for, except any that an order of spins or orbitals brings, so the crystal may be unstable against one.", "The values with spin–orbit coupling rest on a further run, with no atom moved. All the others leave it out. In our tests on six compounds, our DFT code and VASP differed by 0.01 eV per atom on average in the coupling's effect on the formation energy.", "The hull is built from a list of measured and predicted phases of these elements, in the same method. Most of those were relaxed by a learned potential and then loosely by DFT, which in a few left the potential's cell as it was.", "In our tests the cohesive energies of 22 transition metals missed by 0.4 eV per atom on average, and a compound carries its elements' errors in proportion.", "The states at the Fermi level are averaged over about 0.1 eV.", "A label such as Pt1 counts that element's sites, in the structure's order.", "Our list of phases has no other structure of this formula, so none was compared."], "values": {"formation_energy_eV_per_atom": -0.621, "energy_above_hull_meV_per_atom": 65, "cohesive_energy_eV_per_atom": 5.1, "band_gap_eV": 0.0, "states_at_fermi_level_per_eV_per_atom": 0.45, "unenhanced_sommerfeld_coefficient_mJ_per_K2_per_mol_of_atoms": 1.06, "density_g_per_cm3": 12.53, "volume_Å3_per_atom": 18.89, "magnetic_order": "none", "formation_energy_with_spin_orbit_eV_per_atom": -0.583, "band_gap_with_spin_orbit_eV": 0.0, "states_at_fermi_level_with_spin_orbit_per_eV_per_atom": 0.47, "dimensions_of_bonding": 3, "is_polar": false, "nearest_neighbours_Å": {"Pt–P": 2.31, "Pt–Sb": 2.69, "Ca–Pt": 2.78}, "neighbours": {"Ca": "12 Pt (4 at 2.78 and 8 at 2.97 Å) [cuboctahedron]", "Pt1": "4 Ca at 2.78 Å and 8 Pt at 2.97 Å [cuboctahedron]", "Pt2": "1 P at 2.31 Å and 5 Sb (1 at 2.69 and 4 at 2.81 Å)", "Pt3": "2 P at 2.33 Å (115° apart), 6 Pt (4 at 2.78 and 2 at 2.97 Å) and 2 Ca at 2.97 Å", "Sb": "5 Pt (1 at 2.69 and 4 at 2.81 Å) [square pyramid]", "P": "5 Pt (1 at 2.31 and 4 at 2.33 Å)"}, "shortest_distances_of_other_pairs_Å": {"Sb–Sb": 3.58, "Ca–Ca": 3.93}, "lowest_mixture_of_other_formulas": [{"formula": "CaPt6P2", "space_group": "Pa-3", "share_of_atoms": 0.75, "formation_energy_eV_per_atom": -0.737, "structure_is_by_analogy": true}, {"formula": "PtSb2", "space_group": "Pa-3", "share_of_atoms": 0.25, "formation_energy_eV_per_atom": -0.53, "structure_is_from": "the Materials Project"}], "energy_above_that_mixture_meV_per_atom": 65}, "structure": {"cell": {"a": 3.927, "c": 29.393}, "sites": [["Ca", "2a", 0, 0, 0], ["Pt", "2b", 0, 0, 0.5], ["Pt", "4e", 0, 0, 0.303], ["Pt", "8g", 0, 0.5, 0.0756], ["Sb", "4e", 0, 0, 0.2114], ["P", "4e", 0, 0, 0.3815]], "relaxed_in": "r²SCAN", "before_relaxation": {"source": "a calculated one from the Alexandria database", "space_group": "I4/mmm", "cell": {"a": 3.956, "c": 29.621}, "sites": [["Ca", "2a", 0, 0, 0], ["Pt", "2b", 0, 0, 0.5], ["Pt", "4e", 0, 0, 0.3033], ["Pt", "8g", 0, 0.5, 0.0756], ["Sb", "4e", 0, 0, 0.2115], ["P", "4e", 0, 0, 0.3814]]}}, "notes_on_the_results": {"notes": ["The formation energy is relative to fcc Ca, fcc Pt, rhombohedral Sb and black P (measured enthalpies usually start from red P or else from white P, which lies higher).", "No lower state came from starting with parallel spins."]}, "run_times": {"relaxation_and_ground_state": ["The learned potential PET-MAD, first guess at the structure, which DFT may not use (12 atoms): 14 s on 4 vCPUs (AMD EPYC).", "Our DFT code, r²SCAN single point, 5 runs (12 atoms): from 12 s (243 k-points, light settings) to 24 s (243 k-points, spin-polarised, light settings) on 4 vCPUs (AMD EPYC), summing to 88 s.", "Our DFT code, r²SCAN relaxation (12 atoms, 200 k-points, 5 steps): 10 s on 16 vCPUs (AMD EPYC).", "Our DFT code, r²SCAN single point with band energies (12 atoms, 200 k-points, bands at 119 k-points): 14 s on 16 vCPUs (AMD EPYC).", "Our DFT code, r²SCAN single point with density of states (12 atoms, 81 k-points, 648-point k-mesh for the density of states): 21 s on 4 vCPUs (AMD EPYC).", "Our DFT code, r²SCAN+SOC single point with density of states (12 atoms, 81 k-points, 648-point k-mesh for the density of states): 41 s on 16 vCPUs (Intel Xeon).", "Together these used 26 vCPU-minutes."]}}